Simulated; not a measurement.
{"formula": "Hf4SnC2P", "space_group": "P-6m2", "property": "optical response and colour of a metal", "method": {"name": "r²SCAN", "program": "dft", "known_error": "In our tests on 21 metals, its reflectance near 633 nm missed the measured one by 4 percentage points in the median, but by 19 to 28 in copper, TiN and AuAl₂, and in an earlier test by 38 in VN."}, "notes": ["The spectrum is that of independent particles, without local fields or spin–orbit coupling. The free electrons' damping isn't calculated, but taken as 0.1 eV. The transitions between bands are smeared by 0.1 eV, and their lifetimes, which would smooth peaks and dips, are left out.", "A reflectance is a flat surface's at normal incidence, and the colour is that of its mirror reflection in daylight. They and ε are means over polarisations. The film is free-standing and has that mean ε, and the sunlight is AM1.5G. The sphere is far smaller than the wavelength, and a value for a range is a mean over photon energy.", "The lowest plasmon is taken as the first energy at which ε₁ rises through zero with an ε₂ under 2, or under 5 if that zero is sharp. The strongest peak of energy loss can lie far higher. Over 8 eV ε₁ often grazes zero, so the plasmon can be many eV wide, and another zero could have counted. Its energy hasn't been tested against measurement."], "structure": {"cell": {"a": 3.377, "c": 13.18}, "sites": [["Hf", "2g", 0, 0, 0.3668], ["Hf", "2h", "1/3", "2/3", 0.1797], ["Sn", "1a", 0, 0, 0], ["C", "2i", "2/3", "1/3", 0.2706], ["P", "1d", "1/3", "2/3", 0.5]], "relaxed_in": "r²SCAN", "starting_structure": "a calculated one from the Open Quantum Materials Database"}, "values": {"unscreened_plasma_energy_of_free_electrons_eV": 3.29, "least_unscreened_plasma_energy_over_polarisations_eV": 1.77, "polarisation_of_plasmon_and_onset": "across c", "lowest_plasmon_eV": 19.22, "interband_onset_eV": null, "reflectance_percent": {"450 nm": 49, "550 nm": 53, "633 nm": 57, "650 nm": 58}, "permittivity_at_633_nm": {"ε1": -0.91, "ε2": 21}, "interband_ε2": {"0.5 eV": 29, "0.75 eV": 34, "1 eV": 22, "1.25 eV": 22, "1.5 eV": 27, "2 eV": 20, "3 eV": 11, "5 eV": 11}, "plasmonic_quality_−ε1/ε2_at_633_nm": 0.04, "colour_CIELAB": {"L*": 78, "a*": 1, "b*": 6, "C*": 6}, "sunlight_absorbed_by_an_opaque_piece_percent": 47, "daylight_through_a_10_nm_film_percent": 25, "width_of_hyperbolic_range_eV": 0.0, "absorption_of_a_small_sphere_in_water_um2_per_um3": {"400 to 700 nm": 16, "700 to 1350 nm": 4.0}, "mean_interband_ε2_from_800_to_2500_nm": 27}, "ground_state": {"method": "r²SCAN", "program": "dft", "energy_above_hull_meV_per_atom": 27, "magnetic_order": "none"}, "notes_on_the_results": {"notes": ["The free electrons' plasma energy is 3.29 eV (3.8 across c and 1.8 along c). The plasmon is given for light polarised across c, where the crystal conducts best. That polarisation's ε₁ first rises through zero at 0.66 eV, but with an ε₂ of 36 that is too damped to count as a plasmon. The lowest zero that is sharp, or has little loss, is the plasmon at 19.22 eV.", "Up to 8 eV, the mean ε₂ of the transitions between bands has local peaks of 36 at 0.7 eV, 36 at 1.7 eV and 14 at 3.7 eV. For light polarised across c, the ε₂ of the transitions between bands is already over 1 at 0.3 eV, the lowest energy that is looked at, so no onset is given. A clear window, in which it stays under 1 just above the plasmon, is looked for only where the plasmon lies under 5 eV.", "At 633 nm, by axis, ε is −8.1 + 23i across c and 13 + 17i along c. Depending on the polarisation, it reflects 63% across c and 46% along c, a contrast of 17 points.", "Between 0.5 and 5 eV, a small sphere of it in water absorbs with its most prominent peak at 3.01 eV, where its cross-section for each volume is 26 μm² per μm³ and ε is 0.97 + 9.0i for the polarisation that absorbs most. By 5 eV that cross-section has risen further, to 47. The sphere's plasmon needs ε₁ near −3.5 and a small ε₂.", "From 1.71 eV to 2.91 eV, ε₁ is negative for one polarisation and positive for another, and that is the widest of several such stretches. But to count as hyperbolic it has to be larger in size than ε₂ in both, and no such range is 0.05 eV wide. Within that stretch it comes nearest at 1.92 eV, where ε is −9.1 + 25i across c and 13 + 17i along c."]}, "run_times": {"this_property": ["r²SCAN single point with independent-particle optics (8 atoms, 676 k-points, 126 bands, k·p interpolation between the k-points): 88 s on 4 vCPUs (AMD EPYC)."]}}